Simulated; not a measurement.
{"formula": "V3Ir", "space_group": "Pm-3n", "property": "sound speeds, the Debye temperature, and rough estimates of the thermal conductivity", "method": {"name": "Christoffel's equation for sound, starting from the crystal as relaxed in PBEsol", "program": "dft", "run_in": "PBEsol", "by_quantity": ["Debye temperature, longitudinal speed of sound, transverse speed of sound: PBEsol, from the elastic constants"], "in_general": "The elastic constants, from strained cells in the ground state's own method, give the speeds and the Debye temperature. Cahill's model gives the conductivity of a glass, and Slack's formula a rough one for the crystal, with no scattering calculated and the anharmonicity guessed from Poisson's ratio. In our test on 51 measured crystals, with r²SCAN's elastic constants, Slack's was typically off by a factor of 2.6, either way. The ground state's own program gives the stresses. Our own scripts fit the elastic constants to them, and apply the published formulas."}, "structure": {"cell": {"a": 4.729}, "sites": [["V", "6c", 0.25, 0, 0.5], ["Ir", "2a", 0, 0, 0]], "relaxed_in": "PBEsol", "starting_structure": "a measured one from the Crystallography Open Database"}, "values": {"longitudinal_sound_speed_of_a_polycrystal_in_km/s": 6.34, "shear_sound_speed_of_a_polycrystal_in_km/s": 3.48, "Debye_mean_of_the_sound_speeds_in_km/s": 3.87, "highest_sound_speed_in_any_direction_in_km/s": 6.68, "lowest_sound_speed_in_any_direction_in_km/s": 3.21, "acoustic_impedance_of_a_polycrystal_in_MRayl": 68.7, "Debye_temperature_from_the_elastic_constants_in_K": 487, "least_lattice_thermal_conductivity_at_300_K_by_Cahill's_model_in_W/(m_K)": 1.12, "lattice_thermal_conductivity_at_300_K_by_Slack's_formula_in_W/(m_K)": null}, "notes_on_the_results": {"notes": ["Sound, from the elastic constants by the DFT code's PBEsol: in a polycrystal 6.34 km/s lengthwise and 3.48 in shear, from a bulk modulus of 260 GPa, a shear modulus of 131 GPa and a density of 10.84 g/cm³. Its acoustic impedance is 68.7 MRayl.", "The three waves' speeds in km/s are 6.68, 3.21 and 3.21 along a. Over all directions they range from 3.21 to 6.68.", "Debye temperature: 487 K, from a mean speed of 3.87 km/s, which is over the single crystal's directions and weights the slowest waves most.", "Cahill's model gives 1.12 W/(m K) at 300 K for the conductivity that its lattice would have as a glass, which is roughly the least that it could have.", "In PBEsol it is a metal, whose electrons carry and scatter heat, so Slack's estimate is left out."]}, "run_times": {"this_calculation": ["PBEsol relaxation in a fixed cell for the elastic constants, 2 runs (8 atoms, 14×14×14 k-mesh, 3 steps): 24 to 49 s each on 16 vCPUs."]}}